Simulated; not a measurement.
{"formula": "Zr2MnFe3", "space_group": "R-3m", "property": "magnetic moments under pressure", "method": {"name": "r²SCAN, from cells of slightly less and more volume with the shape and atoms relaxed, at 0 K", "program": "dft", "known_error": "In our tests of r²SCAN on three strongly magnetic metals, the net moment's fall with pressure was within 12% of the measured one in two of them, but three times too small in YFe₂, and in 29 crystals whose d ln m/d ln V was 1 or more, another meta-GGA found no magnetic order in half, and typically differed by a factor of two in the rest."}, "notes": ["The remaining notes are on the crystal's structure and ground state.", "r²SCAN puts the magnetic metals Cr, Fe and Co too low in energy beside many of their compounds, so one that has been made can seem unstable, most of all where that element is among its competing phases.", "r²SCAN can give a metal moments that are too large, or that the real one lacks, and can choose the wrong order."], "structure": {"cell": {"a": 5.002, "c": 12.563}, "sites": [["Zr", "6c", 0, 0, 0.3756], ["Mn", "3a", 0, 0, 0], ["Fe", "9d", 0.5, 0, 0.5]], "relaxed_in": "r²SCAN", "starting_structure": "a calculated one from the Materials Project"}, "values": {"log_moment_slope_with_log_volume": 1.17, "hydrostatic_bulk_modulus_GPa": 134}, "ground_state": {"method": "r²SCAN", "program": "dft", "energy_above_hull_meV_per_atom": 5, "magnetic_order": "ferrimagnetic"}, "notes_on_the_results": {"notes": ["With 2% less and more volume (steps of 0.02 in ln V), and the shape and atoms relaxed, in the same magnetic order, the pressure changes by +2.78 and −2.57 GPa, which is a bulk modulus of 134 GPa. Each 1% of volume changes a by 0.31% and c by 0.37%.", "The integral of the spin density's size, which is 2.25 μB per atom, changes by −2.39% when squeezed and by +2.30% when stretched, so d ln m/d ln V is 1.17. The net moment changes by −0.058 and +0.051 μB per formula unit."]}, "run_times": {"this_property": ["r²SCAN relaxation in a fixed cell, 5 runs (6 atoms, 1,024 k-points, spin-polarised): from 11 s (2 steps) to 18 s (3 steps) on 16 vCPUs (AMD EPYC), summing to 72 s."]}}